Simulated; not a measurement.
{"formula": "Li6Fe5O12", "space_group": "C2", "property": "refractive index and optical absorption", "method": {"name": "r²SCAN+U by independent particles, moved to HSE06's gap, without excitons, local fields, phonons or spin–orbit coupling", "program": "dft", "known_error": "We have no test on magnets, and in our tests on 54 other crystals with direct gaps over 1.2 eV, it missed the refractive index measured below the gap by 3% on average."}, "notes": ["HSE06 can hold up moments and open a false gap in a compound that is really a metal, as many with one d electron or a mixed valence are.", "The onsets share the error of HSE06's gap. In our tests on 44 magnetic insulators of 3d metals, HSE06 missed the measured gap, mostly an edge of absorption, by 0.7 eV on average, and was usually too wide.", "Coordinates of k are in the reciprocal axes of the conventional cell.", "The remaining notes are on the crystal's structure and ground state.", "In our tests on oxides, the gap in r²SCAN with a U missed measured ones by 0.5 eV on average, and was about as often too wide as too narrow.", "r²SCAN+U can choose the wrong magnetic order, or give one to a crystal that really has none."], "caution": "Some of these results are doubtful; see the notes after them.", "values": {"refractive_index_at_long_wavelengths": 2.71, "electronic_permittivity": 7.34, "refractive_index_at_589_nm": 3.16, "refractive_index_at_589_nm_by_polarisation": {"at 19° from a": 2.48, "along b": 3.06, "at 11° from c": 3.86}, "birefringence_at_long_wavelengths": 0.489, "birefringence_at_589_nm": 1.375, "abbe_number": null, "onset_of_direct_absorption_at_1_per_μm_eV": 1.57, "onset_above_band_gap_eV": 0.14, "onset_of_direct_absorption_at_10_per_μm_eV": 1.71, "direct_absorption_at_589_nm_per_μm": 31, "efficiency_of_an_ideal_solar_cell_0.5_μm_thick_by_direct_absorption_percent": 27.8}, "structure": {"cell": {"a": 5.267, "b": 8.507, "c": 9.391, "beta": 97.49}, "sites": [["Li", "2a", 0, 0, 0], ["Li", "2a", 0, 0.3316, 0], ["Li", "4c", 0.2317, 0.1672, 0.2389], ["Li", "4c", 0.2496, 0.847, 0.2438], ["Fe", "2a", 0, 0.6786, 0], ["Fe", "2b", 0, 0.1868, 0.5], ["Fe", "2b", 0, 0.8295, 0.5], ["Fe", "4c", 0.2433, 0.508, 0.2499], ["O", "4c", 0.0667, 0.0096, 0.3632], ["O", "4c", 0.0759, 0.5114, 0.8642], ["O", "4c", 0.1219, 0.8289, 0.8848], ["O", "4c", 0.1462, 0.1544, 0.8751], ["O", "4c", 0.1552, 0.3406, 0.3706], ["O", "4c", 0.1656, 0.6855, 0.3838]], "relaxed_in": "r²SCAN+U (U = 2.5 eV on Fe)", "starting_structure": "a calculated one from the Materials Project"}, "ground_state": {"method": "r²SCAN+U", "program": "dft", "energy_above_hull_meV_per_atom": 43, "magnetic_order": "ferrimagnetic"}, "notes_on_the_results": {"notes": ["Every transition is moved up by 0.91 eV, which makes the least direct gap 1.54 eV, as in HSE06. The band gap in HSE06 is 1.43 eV, and without phonons nothing is absorbed between the two.", "The transition across r²SCAN+U's least direct gap, at the zone-boundary point k = (0, 1, 0.5), is weak: its Kane energy 2|p|²/m is 0.05 eV, as a mean over polarisations. No transition at that point up to 3.0 eV higher has a mean Kane energy of 1 eV.", "Some polarisation reaches 1 per μm at 1.54 eV, and at 1.62 eV all of them do, a spread of 0.08 eV. The first polarisation lies at 12° from c and the last at 29° from a, 81° apart.", "Up to 9 eV, the mean ε₂, smoothed by 0.1 eV, has peaks of 6.5 at 2.1 eV, 6.2 at 2.7 eV, 5.7 at 3.4 eV and 6.6 at 4.2 eV.", "Light of 589 nm lies above the direct gap, so the index there is the real part of a complex one, which we haven't tested and which can change fast with the wavelength. The mean index doesn't rise from 656 nm to 486, where it is 3.33 and 2.83, so it has no Abbe number.", "Sunlight (AM1.5G) offers 31.7 mA/cm² above the band gap of 1.43 eV, of which a film 500 nm thick on a mirror, with no reflection at its front, absorbs 26.8 by direct transitions. With only the radiative loss of a perfect absorber with that gap, a film's efficiency would be 27.8%. That is as uncertain as the absorption near the edge.", "The shift exceeds the gap that it corrects, so the strength of the absorption near the edge is uncertain. Where that absorption is strong, the index is uncertain too, even at long wavelengths. In a magnet one shift for all transitions is crude, and those within an ion's own shell, which colour many such crystals, are missing."]}, "run_times": {"this_property": ["HSE06 single point with band energies (23 atoms, 32 k-points, bands at 8 k-points, spin-polarised): 3.1 min on 16 vCPUs (Intel Xeon).", "r²SCAN+U single point with independent-particle optics (23 atoms, 196 k-points, 98-point k-mesh for the optics, 170 bands, k·p interpolation between the k-points, spin-polarised): 2.9 min on 16 vCPUs (Intel Xeon).", "r²SCAN+U single point with independent-particle optics (23 atoms, 196 k-points, 1 k-point for the optics, 53 empty bands, spin-polarised): 85 s on 16 vCPUs (Intel Xeon).", "Together these used 2.0 vCPU-hours."]}}